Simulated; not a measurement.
{"material": "amorphous Al₀.₉Y₀.₁O₁.₅ on SiGe", "family": "amorphous insulators on silicon, germanium and other cubic channels", "design": {"channel": "SiGe", "host": "Al", "guest": "Y", "share": 0.1, "nitrogen": 0}, "what": "one periodic stack of amorphous Al₀.₉Y₀.₁O₁.₅ and SiGe(001), with two interfaces", "formula": "Al50Y6Ge44O100Si44", "method": "A stack is periodic, with two abrupt interfaces on SiGe(001), and has no native oxide, interlayer, hydrogen or fixed charge. The insulator has just enough extra anions to take the electrons of the faces' cut bonds. The channel is an unstrained, ordered cell of eight atoms, and not a random alloy. The insulator was melted and quenched between the faces by the learned potential PET-MAD, with every mass set to 25 u, under restraints that keep the channel whole, its back bonds free of anions, the anions apart and the film unpolarised. Then r²SCAN relaxed it for up to about eight steps at one k-point, with the channel's inner planes held, and lined up the two sides by the potentials at their atoms. The insulator's edges are medians over 6 cells of the glass alone, which PET-MAD quenched and r²SCAN relaxed. They are from PBE0 with 1/ε∞ of exact exchange, in one snapshot of PET-MAD's zero-point and 300 K vibrations. The channel's edges are HSE06's at r²SCAN's lattice, with the valence edge raised as spin–orbit coupling raises r²SCAN's. The code is our DFT code, but for the channel's lattice and spin–orbit shift and the glass's ε∞, which are VASP's.", "check_against_measurements": {"summary": "This method failed its check, against internal photoemission from one group on 12 channels and photoemission from seven groups on silicon. Between channels, a change in the insulator's conduction edge over the channel's valence edge was 0.68 eV off (root mean square), where 0.5 was allowed and predicting no change gives 0.70. A change of insulator was 0.69 eV off for electrons, against 0.64, and 0.87 for holes, against 0.92. Without silica, both were about twice as far off as predicting no change. Against internal photoemission, the conduction edges of insulators other than silica lay 0.5 eV too low on silicon, on average, and 0.5 eV too high on germanium. Barriers for holes were 0.7 eV too high on average, and Al₂O₃'s and HfO₂'s on silicon 0.9 to 2.3 eV too high. Nine of the alloy channels weren't compared, SiGe among them. The channel's gap, which the barrier for electrons subtracts, is unchecked, as are the density, the permittivity and the bonds.", "properties": {}}, "caveats": ["The potential feels no long-range field, and it sets where the ions near the interface end up, and so the interface's dipole. Melting eight pairs again in r²SCAN moved their mean barriers by up to 0.7 eV, and the standard errors leave that out.", "A stack has a gap if r²SCAN gives it over 0.3 eV at its one k-point. The others are averaged in, and the mean is unsound if they are the majority.", "By our own rule, a cell is partly crystallised if its cations' strongest Bragg peak is over half a perfect crystal's. Glassy ones have 0.15 to 0.4 of it, and some lie between.", "The hybrid's gaps of these glasses can miss those of real films by about 2 eV either way. Silica's is 9.9 eV against a measured 8.9 (Afanas'ev and Stesmans, 2000)."], "this_stack": {"electron_barrier_ev": 1.811, "hole_barrier_ev": 4.358, "r2scan_gap_at_one_k_point_ev": 1.088}, "mean_of_all_stacks": {"electron_barrier_ev": 2.011, "hole_barrier_ev": 4.156, "percent_with_a_gap": 90.0}, "partly_crystallised": false, "strongest_bragg_peak_of_the_cations": 0.184, "mean_atom_of_the_channel_faces": {"bonds_to_insulator_anions": 2.0, "bonds_to_insulator_cations": 0.062, "bonds_along_the_face": 0.0, "share_with_under_four_bonds": 0.0}, "largest_force_left_ev_angstrom": 0.089, "quench_ps": 14.1, "structure_from_learned_potential": {"lattice_angstrom": [[11.106, 0.0, 0.0], [0.0, 11.106, 0.0], [0.0, 0.0, 31.039]], "sites_fractional": [["Si", 0.9928, 0.9542, 0.4562], ["Ge", 0.268, 0.2743, 0.4436], ["Si", 0.0314, 0.5138, 0.4482], ["Ge", 0.2407, 0.7312, 0.4508], ["Si", 0.5369, 0.0248, 0.4479], ["Ge", 0.748, 0.2362, 0.4419], ["Si", 0.4974, 0.4613, 0.4432], ["Ge", 0.7615, 0.7658, 0.4463], ["Si", 0.1265, 0.3817, 0.3993], ["Ge", 0.3811, 0.1179, 0.4051], ["Si", 0.1241, 0.867, 0.4047], ["Ge", 0.3925, 0.6227, 0.4065], ["Si", 0.6282, 0.3669, 0.3963], ["Ge", 0.8973, 0.1106, 0.4069], ["Si", 0.6268, 0.8829, 0.4015], ["Ge", 0.8824, 0.6178, 0.4051], ["Si", 0.0055, 0.2473, 0.3592], ["Ge", 0.2456, 0.9991, 0.3603], ["Si", 0.0014, 0.7473, 0.3588], ["Ge", 0.255, 0.5085, 0.3579], ["Si", 0.4992, 0.2426, 0.3567], ["Ge", 0.7556, 0.0053, 0.3582], ["Si", 0.5057, 0.7516, 0.3593], ["Ge", 0.7502, 0.5036, 0.3576], ["Si", 0.1223, 0.125, 0.3131], ["Ge", 0.3778, 0.375, 0.3131], ["Si", 0.1223, 0.625, 0.3131], ["Ge", 0.3778, 0.875, 0.3131], ["Si", 0.6223, 0.125, 0.3131], ["Ge", 0.8778, 0.375, 0.3131], ["Si", 0.6223, 0.625, 0.3131], ["Ge", 0.8778, 0.875, 0.3131], ["Si", 0.0027, 0.0, 0.2684], ["Ge", 0.2472, 0.25, 0.2684], ["Si", 0.0027, 0.5, 0.2684], ["Ge", 0.2472, 0.75, 0.2684], ["Si", 0.5027, 0.0, 0.2684], ["Ge", 0.7472, 0.25, 0.2684], ["Si", 0.5027, 0.5, 0.2684], ["Ge", 0.7472, 0.75, 0.2684], ["Si", 0.1223, 0.375, 0.2236], ["Ge", 0.3778, 0.125, 0.2236], ["Si", 0.1223, 0.875, 0.2236], ["Ge", 0.3778, 0.625, 0.2236], ["Si", 0.6223, 0.375, 0.2236], ["Ge", 0.8778, 0.125, 0.2236], ["Si", 0.6223, 0.875, 0.2236], ["Ge", 0.8778, 0.625, 0.2236], ["Si", 0.0027, 0.25, 0.1789], ["Ge", 0.2472, 0.0, 0.1789], ["Si", 0.0027, 0.75, 0.1789], ["Ge", 0.2472, 0.5, 0.1789], ["Si", 0.5027, 0.25, 0.1789], ["Ge", 0.7472, 0.0, 0.1789], ["Si", 0.5027, 0.75, 0.1789], ["Ge", 0.7472, 0.5, 0.1789], ["Si", 0.1223, 0.125, 0.1342], ["Ge", 0.3778, 0.375, 0.1342], ["Si", 0.1223, 0.625, 0.1342], ["Ge", 0.3778, 0.875, 0.1342], ["Si", 0.6223, 0.125, 0.1342], ["Ge", 0.8778, 0.375, 0.1342], ["Si", 0.6223, 0.625, 0.1342], ["Ge", 0.8778, 0.875, 0.1342], ["Si", 0.0021, 0.0038, 0.088], ["Ge", 0.243, 0.2541, 0.0871], ["Si", 0.9952, 0.511, 0.0886], ["Ge", 0.2493, 0.7495, 0.0902], ["Si", 0.4963, 0.0098, 0.092], ["Ge", 0.7472, 0.2499, 0.0882], ["Si", 0.4997, 0.505, 0.0886], ["Ge", 0.7445, 0.7538, 0.0865], ["Si", 0.1089, 0.3821, 0.0447], ["Ge", 0.3935, 0.1431, 0.0442], ["Si", 0.1384, 0.886, 0.0465], ["Ge", 0.3779, 0.6317, 0.043], ["Si", 0.6235, 0.3852, 0.045], ["Ge", 0.876, 0.1241, 0.0417], ["Si", 0.6063, 0.8854, 0.0475], ["Ge", 0.8854, 0.6447, 0.0383], ["Si", 0.9729, 0.2758, 0.9992], ["Ge", 0.2901, 0.9935, 0.0003], ["Si", 0.0356, 0.7698, 0.9974], ["Ge", 0.2233, 0.524, 0.0011], ["Si", 0.5254, 0.2568, 0.9963], ["Ge", 0.711, 0.0217, 0.0007], ["Si", 0.485, 0.7742, 0.9996], ["Ge", 0.764, 0.492, 0.9985], ["O", 0.5434, 0.7511, 0.6484], ["Y", 0.4662, 0.8505, 0.7116], ["Y", 0.291, 0.25, 0.5627], ["O", 0.8339, 0.1186, 0.6377], ["Al", 0.7031, 0.7786, 0.6343], ["Al", 0.5657, 0.3518, 0.8173], ["Al", 0.5707, 0.8646, 0.8396], ["O", 0.8585, 0.7746, 0.807], ["Al", 0.3989, 0.1001, 0.8231], ["Y", 0.8952, 0.7437, 0.5447], ["O", 0.7963, 0.2642, 0.4955], ["O", 0.2696, 0.6889, 0.9006], ["O", 0.8589, 0.8076, 0.6485], ["O", 0.5748, 0.7036, 0.9686], ["O", 0.1167, 0.3871, 0.5736], ["O", 0.9822, 0.4487, 0.4901], ["O", 0.5092, 0.7896, 0.8862], ["O", 0.5971, 0.2294, 0.65], ["O", 0.6194, 0.1504, 0.9849], ["Y", 0.3516, 0.4648, 0.7532], ["O", 0.0012, 0.867, 0.9613], ["O", 0.5162, 0.9712, 0.4949], ["Al", 0.0818, 0.1064, 0.6755], ["Al", 0.5957, 0.6716, 0.9145], ["O", 0.1427, 0.5304, 0.6339], ["Y", 0.0688, 0.3317, 0.7552], ["Al", 0.4298, 0.8079, 0.6123], ["O", 0.7162, 0.3051, 0.814], ["O", 0.8966, 0.5319, 0.8549], ["Al", 0.4734, 0.4083, 0.9076], ["O", 0.1665, 0.417, 0.7017], ["O", 0.6677, 0.8738, 0.7219], ["Al", 0.3438, 0.579, 0.8662], ["O", 0.4728, 0.3301, 0.9558], ["O", 0.2356, 0.4833, 0.9468], ["O", 0.384, 0.8524, 0.9692], ["O", 0.1165, 0.7577, 0.6707], ["O", 0.0613, 0.2486, 0.6481], ["O", 0.5191, 0.0511, 0.7261], ["Al", 0.8746, 0.5365, 0.7377], ["O", 0.4155, 0.4253, 0.5567], ["Al", 0.7974, 0.2708, 0.7692], ["O", 0.2365, 0.6171, 0.7315], ["Al", 0.678, 0.033, 0.7352], ["O", 0.3878, 0.3756, 0.4586], ["O", 0.4756, 0.2318, 0.7977], ["O", 0.1258, 0.6196, 0.4604], ["O", 0.8143, 0.3648, 0.6452], ["O", 0.7181, 0.1918, 0.7272], ["O", 0.0185, 0.1493, 0.7236], ["O", 0.3126, 0.9374, 0.8807], ["Al", 0.7388, 0.2589, 0.5479], ["O", 0.8838, 0.0604, 0.9067], ["O", 0.331, 0.6937, 0.5896], ["Al", 0.4632, 0.3393, 0.6612], ["O", 0.8087, 0.002, 0.7674], ["O", 0.7264, 0.5212, 0.9429], ["O", 0.1783, 0.8899, 0.585], ["Al", 0.9908, 0.1859, 0.9032], ["O", 0.7052, 0.7331, 0.4991], ["O", 0.4965, 0.9838, 0.8182], ["O", 0.3066, 0.1722, 0.862], ["O", 0.3172, 0.3096, 0.6331], ["O", 0.9649, 0.8238, 0.8774], ["O", 0.4057, 0.2986, 0.7142], ["Al", 0.5598, 0.4706, 0.5379], ["Al", 0.1734, 0.3708, 0.6445], ["O", 0.7112, 0.9465, 0.9515], ["O", 0.7065, 0.6007, 0.6436], ["Al", 0.6732, 0.107, 0.6234], ["O", 0.9695, 0.5957, 0.6967], ["O", 0.9854, 0.5344, 0.9282], ["O", 0.9295, 0.9275, 0.5717], ["Al", 0.1422, 0.5944, 0.9215], ["Al", 0.2167, 0.7571, 0.5551], ["O", 0.2678, 0.0786, 0.9548], ["O", 0.8769, 0.3089, 0.8903], ["O", 0.9883, 0.5059, 0.7769], ["Al", 0.06, 0.5329, 0.5839], ["O", 0.7115, 0.9154, 0.8615], ["Al", 0.9629, 0.7529, 0.6846], ["Al", 0.3637, 0.8184, 0.9095], ["Al", 0.2471, 0.7095, 0.7773], ["Y", 0.021, 0.2761, 0.522], ["O", 0.0926, 0.0564, 0.8934], ["O", 0.2262, 0.356, 0.7947], ["O", 0.0993, 0.7182, 0.8005], ["O", 0.5385, 0.4832, 0.7886], ["O", 0.2062, 0.2487, 0.4945], ["O", 0.2724, 0.7783, 0.5034], ["Al", 0.8756, 0.9592, 0.6254], ["O", 0.8257, 0.3862, 0.7308], ["O", 0.7431, 0.6913, 0.8908], ["O", 0.6539, 0.1269, 0.5654], ["Al", 0.4082, 0.5544, 0.5897], ["Al", 0.7296, 0.0254, 0.9033], ["O", 0.4474, 0.5077, 0.6418], ["O", 0.6279, 0.1361, 0.4552], ["O", 0.9226, 0.8115, 0.7343], ["Al", 0.9953, 0.8275, 0.7849], ["Al", 0.8396, 0.5732, 0.9075], ["O", 0.8626, 0.3672, 0.99], ["O", 0.3075, 0.0969, 0.7726], ["Al", 0.7284, 0.2804, 0.8725], ["O", 0.2955, 0.8486, 0.7567], ["O", 0.5938, 0.4262, 0.6912], ["Al", 0.8197, 0.802, 0.8606], ["O", 0.2028, 0.0146, 0.6944], ["Al", 0.914, 0.2515, 0.6252], ["O", 0.0309, 0.2255, 0.9562], ["Al", 0.2146, 0.9842, 0.7508], ["Al", 0.2469, 0.0648, 0.9], ["Al", 0.5219, 0.0246, 0.5479], ["O", 0.8906, 0.852, 0.4716], ["O", 0.348, 0.4149, 0.8701], ["O", 0.9009, 0.5542, 0.5849], ["O", 0.114, 0.1417, 0.5674], ["O", 0.0309, 0.9828, 0.6457], ["Al", 0.7085, 0.3181, 0.6874], ["O", 0.3439, 0.8744, 0.6522], ["Al", 0.6083, 0.7518, 0.5442], ["Al", 0.9922, 0.9424, 0.9118], ["O", 0.5825, 0.4889, 0.4839], ["Al", 0.1811, 0.8931, 0.6477], ["O", 0.4073, 0.1066, 0.5674], ["O", 0.6817, 0.4049, 0.567], ["O", 0.0686, 0.9688, 0.779], ["O", 0.1249, 0.534, 0.8641], ["Al", 0.7755, 0.489, 0.6098], ["O", 0.5135, 0.868, 0.568], ["O", 0.1299, 0.6664, 0.9773], ["O", 0.0554, 0.9984, 0.5], ["Al", 0.0225, 0.5893, 0.8238], ["O", 0.483, 0.5665, 0.8998], ["O", 0.7495, 0.6308, 0.7482], ["O", 0.0858, 0.6698, 0.5562], ["O", 0.9302, 0.2151, 0.7924], ["Al", 0.5983, 0.6197, 0.7696], ["O", 0.3368, 0.6204, 0.8111], ["O", 0.615, 0.7596, 0.7976], ["Al", 0.1345, 0.5861, 0.6881], ["Al", 0.237, 0.3158, 0.8502], ["O", 0.538, 0.6166, 0.5601], ["O", 0.5066, 0.6434, 0.7232], ["Al", 0.949, 0.0747, 0.7669], ["O", 0.8812, 0.2622, 0.5714], ["O", 0.659, 0.1516, 0.8874], ["Al", 0.9969, 0.4225, 0.8835], ["Al", 0.4315, 0.1718, 0.745], ["O", 0.6947, 0.9506, 0.6312], ["O", 0.593, 0.3717, 0.8733], ["Al", 0.566, 0.58, 0.6723], ["Al", 0.7655, 0.7983, 0.7593], ["O", 0.0935, 0.2972, 0.8739], ["Al", 0.0742, 0.9946, 0.5585], ["O", 0.7305, 0.76, 0.5789]]}, "structure_after_r2scan": {"lattice_angstrom": [[11.106, 0.0, 0.0], [0.0, 11.106, 0.0], [0.0, 0.0, 31.039]], "sites_fractional": [["Si", 0.9873, 0.9549, 0.455], ["Ge", 0.2643, 0.2735, 0.4433], ["Si", 0.0279, 0.5096, 0.448], ["Ge", 0.2334, 0.7289, 0.4501], ["Si", 0.5329, 0.0224, 0.4467], ["Ge", 0.7412, 0.2339, 0.4414], ["Si", 0.4929, 0.4601, 0.4426], ["Ge", 0.7588, 0.7659, 0.4456], ["Si", 0.1244, 0.3798, 0.3991], ["Ge", 0.3763, 0.117, 0.4055], ["Si", 0.121, 0.8661, 0.4047], ["Ge", 0.389, 0.6239, 0.4072], ["Si", 0.6251, 0.366, 0.3962], ["Ge", 0.8934, 0.1119, 0.4072], ["Si", 0.6251, 0.8812, 0.4011], ["Ge", 0.8779, 0.616, 0.4061], ["Si", 0.0037, 0.2466, 0.3586], ["Ge", 0.2437, 0.997, 0.3596], ["Si", 0.9987, 0.7454, 0.3589], ["Ge", 0.2541, 0.5069, 0.3579], ["Si", 0.497, 0.2408, 0.3567], ["Ge", 0.7542, 0.0037, 0.3578], ["Si", 0.5035, 0.7501, 0.3589], ["Ge", 0.7483, 0.5015, 0.3573], ["Si", 0.1223, 0.125, 0.3131], ["Ge", 0.3778, 0.375, 0.3131], ["Si", 0.1223, 0.625, 0.3131], ["Ge", 0.3778, 0.875, 0.3131], ["Si", 0.6223, 0.125, 0.3131], ["Ge", 0.8778, 0.375, 0.3131], ["Si", 0.6223, 0.625, 0.3131], ["Ge", 0.8778, 0.875, 0.3131], ["Si", 0.0027, 0.0, 0.2684], ["Ge", 0.2472, 0.25, 0.2684], ["Si", 0.0027, 0.5, 0.2684], ["Ge", 0.2472, 0.75, 0.2684], ["Si", 0.5027, 0.0, 0.2684], ["Ge", 0.7472, 0.25, 0.2684], ["Si", 0.5027, 0.5, 0.2684], ["Ge", 0.7472, 0.75, 0.2684], ["Si", 0.1223, 0.375, 0.2236], ["Ge", 0.3778, 0.125, 0.2236], ["Si", 0.1223, 0.875, 0.2236], ["Ge", 0.3778, 0.625, 0.2236], ["Si", 0.6223, 0.375, 0.2236], ["Ge", 0.8778, 0.125, 0.2236], ["Si", 0.6223, 0.875, 0.2236], ["Ge", 0.8778, 0.625, 0.2236], ["Si", 0.0027, 0.25, 0.1789], ["Ge", 0.2472, 0.0, 0.1789], ["Si", 0.0027, 0.75, 0.1789], ["Ge", 0.2472, 0.5, 0.1789], ["Si", 0.5027, 0.25, 0.1789], ["Ge", 0.7472, 0.0, 0.1789], ["Si", 0.5027, 0.75, 0.1789], ["Ge", 0.7472, 0.5, 0.1789], ["Si", 0.1223, 0.125, 0.1342], ["Ge", 0.3778, 0.375, 0.1342], ["Si", 0.1223, 0.625, 0.1342], ["Ge", 0.3778, 0.875, 0.1342], ["Si", 0.6223, 0.125, 0.1342], ["Ge", 0.8778, 0.375, 0.1342], ["Si", 0.6223, 0.625, 0.1342], ["Ge", 0.8778, 0.875, 0.1342], ["Si", 0.0017, 0.0029, 0.0884], ["Ge", 0.2426, 0.2528, 0.0876], ["Si", 0.9947, 0.5095, 0.0883], ["Ge", 0.2495, 0.7484, 0.0906], ["Si", 0.4957, 0.0091, 0.092], ["Ge", 0.747, 0.2487, 0.0885], ["Si", 0.4988, 0.5038, 0.089], ["Ge", 0.7434, 0.7529, 0.0871], ["Si", 0.1061, 0.3765, 0.0446], ["Ge", 0.3888, 0.1387, 0.0437], ["Si", 0.1348, 0.8814, 0.0469], ["Ge", 0.3747, 0.6271, 0.0427], ["Si", 0.6201, 0.3814, 0.0455], ["Ge", 0.8739, 0.12, 0.0415], ["Si", 0.6036, 0.8817, 0.0477], ["Ge", 0.8806, 0.6418, 0.0381], ["Si", 0.9681, 0.2724, 0.9994], ["Ge", 0.2841, 0.9884, 0.0006], ["Si", 0.0319, 0.7636, 0.9986], ["Ge", 0.2191, 0.5173, 0.0017], ["Si", 0.5239, 0.251, 0.9974], ["Ge", 0.7075, 0.0168, 0.0013], ["Si", 0.4809, 0.7701, 0.0], ["Ge", 0.7601, 0.4869, 0.9996], ["O", 0.5364, 0.744, 0.6477], ["Y", 0.4579, 0.8399, 0.7111], ["Y", 0.285, 0.2413, 0.5624], ["O", 0.8279, 0.1104, 0.6373], ["Al", 0.6963, 0.7689, 0.6338], ["Al", 0.5564, 0.3425, 0.8171], ["Al", 0.5605, 0.854, 0.8398], ["O", 0.8496, 0.7708, 0.807], ["Al", 0.3892, 0.0911, 0.8224], ["Y", 0.8885, 0.7359, 0.5442], ["O", 0.7896, 0.2613, 0.4951], ["O", 0.2617, 0.6783, 0.9013], ["O", 0.8524, 0.7976, 0.6478], ["O", 0.5685, 0.6995, 0.9683], ["O", 0.1093, 0.3777, 0.5751], ["O", 0.9813, 0.4422, 0.4901], ["O", 0.4994, 0.7785, 0.8862], ["O", 0.5908, 0.2198, 0.6494], ["O", 0.6213, 0.1485, 0.985], ["Y", 0.3417, 0.454, 0.7531], ["O", 0.9962, 0.8608, 0.9626], ["O", 0.5121, 0.9659, 0.4937], ["Al", 0.0737, 0.0967, 0.6752], ["Al", 0.5872, 0.6607, 0.9149], ["O", 0.1352, 0.5229, 0.634], ["Y", 0.0597, 0.3217, 0.7543], ["Al", 0.4236, 0.8013, 0.6114], ["O", 0.7066, 0.2946, 0.8136], ["O", 0.8899, 0.5236, 0.8552], ["Al", 0.4653, 0.3978, 0.9081], ["O", 0.1604, 0.4074, 0.7012], ["O", 0.6603, 0.864, 0.7211], ["Al", 0.3347, 0.5685, 0.8667], ["O", 0.4686, 0.3217, 0.9565], ["O", 0.2275, 0.4742, 0.9475], ["O", 0.3777, 0.8463, 0.9698], ["O", 0.1096, 0.748, 0.6708], ["O", 0.0536, 0.2397, 0.6483], ["O", 0.5109, 0.0408, 0.7259], ["Al", 0.8671, 0.5272, 0.7379], ["O", 0.41, 0.4183, 0.5566], ["Al", 0.7884, 0.2614, 0.7688], ["O", 0.2281, 0.6071, 0.7321], ["Al", 0.6697, 0.0233, 0.7342], ["O", 0.3826, 0.376, 0.4584], ["O", 0.4665, 0.2222, 0.7973], ["O", 0.1212, 0.6161, 0.4606], ["O", 0.8074, 0.3564, 0.6449], ["O", 0.7096, 0.1826, 0.7265], ["O", 0.0106, 0.1392, 0.7233], ["O", 0.3, 0.9249, 0.882], ["Al", 0.733, 0.2523, 0.5472], ["O", 0.8747, 0.051, 0.9064], ["O", 0.3249, 0.6873, 0.5885], ["Al", 0.4556, 0.3309, 0.6607], ["O", 0.7997, 0.9933, 0.7666], ["O", 0.7196, 0.5164, 0.944], ["O", 0.1698, 0.8825, 0.5847], ["Al", 0.9817, 0.1764, 0.9034], ["O", 0.7012, 0.7313, 0.4984], ["O", 0.4845, 0.9728, 0.8191], ["O", 0.2958, 0.161, 0.8614], ["O", 0.3107, 0.3017, 0.6328], ["O", 0.9521, 0.8106, 0.88], ["O", 0.398, 0.2892, 0.7137], ["Al", 0.5539, 0.4641, 0.5376], ["Al", 0.1658, 0.3624, 0.643], ["O", 0.7038, 0.9406, 0.952], ["O", 0.6987, 0.5921, 0.6436], ["Al", 0.6674, 0.0985, 0.6224], ["O", 0.9624, 0.5855, 0.6969], ["O", 0.9776, 0.5265, 0.9286], ["O", 0.923, 0.9197, 0.5711], ["Al", 0.1343, 0.5855, 0.9224], ["Al", 0.209, 0.7504, 0.5547], ["O", 0.2627, 0.0728, 0.9548], ["O", 0.8675, 0.2997, 0.8902], ["O", 0.9807, 0.4959, 0.7772], ["Al", 0.0528, 0.5248, 0.5839], ["O", 0.7009, 0.9051, 0.862], ["Al", 0.9557, 0.7425, 0.6841], ["Al", 0.3554, 0.8079, 0.9104], ["Al", 0.2388, 0.7001, 0.7778], ["Y", 0.0158, 0.2677, 0.5211], ["O", 0.0835, 0.0467, 0.8944], ["O", 0.2164, 0.3449, 0.7946], ["O", 0.0901, 0.7083, 0.8007], ["O", 0.5291, 0.473, 0.7879], ["O", 0.2027, 0.2475, 0.4946], ["O", 0.2615, 0.7776, 0.5032], ["Al", 0.8683, 0.9501, 0.6249], ["O", 0.8179, 0.377, 0.7306], ["O", 0.7316, 0.6788, 0.8893], ["O", 0.6488, 0.1193, 0.5646], ["Al", 0.4018, 0.5477, 0.5893], ["Al", 0.7204, 0.0163, 0.9033], ["O", 0.4386, 0.5011, 0.6416], ["O", 0.6197, 0.1365, 0.4557], ["O", 0.9145, 0.8003, 0.7338], ["Al", 0.9869, 0.8173, 0.7842], ["Al", 0.8319, 0.5656, 0.9078], ["O", 0.8581, 0.3631, 0.9897], ["O", 0.2989, 0.0877, 0.7719], ["Al", 0.7192, 0.2704, 0.872], ["O", 0.2864, 0.8386, 0.7564], ["O", 0.586, 0.4165, 0.6902], ["Al", 0.8091, 0.792, 0.8606], ["O", 0.1944, 0.0047, 0.6942], ["Al", 0.9076, 0.2435, 0.6246], ["O", 0.0223, 0.2198, 0.956], ["Al", 0.2061, 0.9743, 0.7504], ["Al", 0.2379, 0.0545, 0.9002], ["Al", 0.5165, 0.0172, 0.5467], ["O", 0.8869, 0.851, 0.4704], ["O", 0.3395, 0.4038, 0.8703], ["O", 0.894, 0.5456, 0.585], ["O", 0.1092, 0.1345, 0.5678], ["O", 0.0228, 0.9724, 0.6458], ["Al", 0.7008, 0.3084, 0.6866], ["O", 0.3361, 0.8656, 0.6515], ["Al", 0.6034, 0.745, 0.5433], ["Al", 0.9829, 0.9325, 0.9126], ["O", 0.5777, 0.4847, 0.4839], ["Al", 0.1732, 0.8835, 0.6474], ["O", 0.4027, 0.0987, 0.5671], ["O", 0.6751, 0.3978, 0.5672], ["O", 0.0596, 0.959, 0.7785], ["O", 0.1177, 0.5237, 0.8646], ["Al", 0.7681, 0.4811, 0.6097], ["O", 0.509, 0.8611, 0.5674], ["O", 0.1239, 0.6591, 0.978], ["O", 0.0455, 0.0019, 0.4996], ["Al", 0.016, 0.5782, 0.8241], ["O", 0.4739, 0.5558, 0.9006], ["O", 0.7423, 0.6214, 0.7489], ["O", 0.0792, 0.6614, 0.5562], ["O", 0.9214, 0.2058, 0.7917], ["Al", 0.5901, 0.6103, 0.7695], ["O", 0.328, 0.6107, 0.8117], ["O", 0.6059, 0.7506, 0.7974], ["Al", 0.1278, 0.576, 0.6883], ["Al", 0.2277, 0.3056, 0.8501], ["O", 0.5321, 0.6102, 0.5598], ["O", 0.5005, 0.6347, 0.7227], ["Al", 0.9402, 0.0655, 0.7664], ["O", 0.8751, 0.2531, 0.5708], ["O", 0.6498, 0.1414, 0.8864], ["Al", 0.9887, 0.413, 0.8842], ["Al", 0.4232, 0.1622, 0.7443], ["O", 0.6898, 0.9419, 0.6302], ["O", 0.5836, 0.3616, 0.873], ["Al", 0.5582, 0.5709, 0.672], ["Al", 0.7571, 0.7898, 0.759], ["O", 0.0844, 0.2876, 0.8739], ["Al", 0.0669, 0.9885, 0.5578], ["O", 0.7246, 0.7495, 0.5785]]}, "definitions": "The barrier for holes is the channel's valence edge less the insulator's, and that for electrons is the insulator's conduction edge less the channel's. By our own rule, the glass's valence edge passes over one filled level for every 20 anions, which in oxides usually puts it 0.2 to 0.7 eV under the highest, and with nitrogen can put it further. Its conduction edge passes over up to as many empty levels that are spread over fewer than ten atoms.", "run_times": ["r²SCAN and HSE06 on the channel's crystal in our DFT code (8 atoms): 40 s on 16 vCPUs (AMD EPYC).", "melt, quench and vibrations of the glass with PET-MAD, 6 runs (120 atoms): 1,290 to 1,602 s each on 4 vCPUs (Intel Xeon).", "r²SCAN relaxation of the glass in our DFT code, 6 runs (120 atoms): 128 to 296 s each on 16 vCPUs (AMD EPYC, Intel Xeon).", "levels of the glass in our DFT code, once with HSE06 and twice with dielectric-dependent PBE0, 6 runs (120 atoms): 147 to 430 s each on 16 vCPUs (AMD EPYC, Intel Xeon).", "melt and quench of the insulator on the channel with PET-MAD, 10 runs (244 atoms): 1,298 to 1,813 s each on 16 vCPUs (AMD EPYC).", "r²SCAN relaxation of the stack in our DFT code, 10 runs (244 atoms): 127 to 325 s each on 16 vCPUs (AMD EPYC, Intel Xeon)."]}